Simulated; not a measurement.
{"formula": "Y3Mg2Cu3", "space_group": "P6_3/mcm", "property": "Bader charges", "method": {"name": "r²SCAN, with Bader's analysis of the density", "program": "our DFT code", "known_error": "In our tests on over 100 crystals, our DFT code's and VASP's mean charges of an element differed by 0.01 e in the median, and by about 0.3 e at most, in perchlorates, where our DFT code's match a calculation with all the electrons."}, "notes": ["A Bader charge is not an oxidation state: in a salt it's usually smaller, and in an alloy it also counts how the atoms share the space.", "Our own script averages the atoms' charges, and gives any maximum of the density on a bond between two like atoms of a non-metal or metalloid to those atoms.", "Electrons between the atoms, as in an electride, count as an atom's unless the density has a maximum there."], "caution": "The crystal's structure or ground state is in some doubt; see the notes after the results.", "values": {"mean_charges_e": {"Y": 1.34, "Mg": 1.41, "Cu": -2.28}, "mean_basin_volumes_Å3": {"Y": 19.5, "Mg": 7.4, "Cu": 32.3}}, "structure": {"cell": {"a": 8.324, "c": 5.671}, "sites": [["Y", "6g", 0.267, 0, 0.25], ["Mg", "4d", "1/3", "2/3", 0], ["Cu", "6g", 0.6051, 0, 0.25]], "relaxed_in": "r²SCAN", "starting_structure": "a calculated one from the Alexandria database"}, "ground_state": {"method": "r²SCAN", "program": "our DFT code", "energy_above_hull_meV_per_atom": 30, "magnetic_order": "ferromagnetic", "kind_of_order_is_decided_in_this_method": false}, "notes_on_the_results": {"notes": ["The remaining notes are on the crystal's structure and ground state.", "The magnetic order is undecided, since the lowest states are too close to rank with confidence. DFT often gives a metal weak moments that the real one lacks, so this one's may not be real."]}, "run_times": {"this_property": ["Our DFT code, r²SCAN single point with Bader charges (16 atoms, 324 k-points, spin-polarised): 55 s on 16 vCPUs (Intel Xeon)."]}}